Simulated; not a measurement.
{"formula": "Ba2Zn3Si4", "space_group": "C2/m", "property": "relaxed structure and formation energy", "method": {"name": "r²SCAN", "program": "dft", "known_error": "On alloys and other crystals with few anions or none in our tests, it missed measured formation enthalpies by 0.05 eV per atom and volumes by 1.5% on average. Its competing phases and elements may have used any of our builds. Put on one zero, their energies agreed within 0.13 meV per atom in nine of ten, but about one magnetic run in fifty ended in another state."}, "notes": ["A learned potential took the relaxation's first steps, and DFT finished it. No distortion of lower symmetry was looked for, except any that an order of spins or orbitals brings, so the crystal may be unstable against one.", "The hull is built from a list of measured and predicted phases of these elements, in the same method. Most of those were relaxed by a learned potential and then loosely by DFT, which in a few left the potential's cell as it was.", "The states at the Fermi level are averaged over about 0.1 eV.", "A label such as Ba1 counts that element's sites, in the structure's order.", "The formation energy is relative to bcc Ba, hcp Zn and diamond Si.", "Our list of phases has no other structure of this formula, so none was compared."], "values": {"formation_energy_eV_per_atom": -0.336, "energy_above_hull_meV_per_atom": 36, "cohesive_energy_eV_per_atom": 3.35, "band_gap_eV": 0.0, "states_at_fermi_level_per_eV_per_atom": 0.11, "unenhanced_sommerfeld_coefficient_mJ_per_K2_per_mol_of_atoms": 0.27, "density_g_per_cm3": 5.0, "volume_Å3_per_atom": 21.51, "magnetic_order": "none", "dimensions_of_bonding": 3, "is_polar": false, "nearest_neighbours_Å": {"Si–Si": 2.37, "Zn–Si": 2.54, "Ba–Si": 3.22}, "neighbours": {"Ba1": "8 Si at 3.30 to 3.48 Å and 8 Zn at 3.40 to 3.59 Å [2 more Si at 3.93 to 3.97 Å]", "Ba2": "9 Si (1 at 3.22, 4 at 3.35 and 4 at 3.41 Å) and 5 Zn at 3.28 to 3.81 Å", "Zn1": "5 Si (1 at 2.54, 2 at 2.73 and 2 at 2.75 Å), 2 Zn at 3.22 Å and 5 Ba at 3.28 to 3.81 Å", "Zn2": "4 Si (2 at 2.60, 1 at 2.63 and 1 at 2.66 Å), 4 Zn (2 at 3.12 and 2 at 3.22 Å) and 4 Ba (1 at 3.40, 2 at 3.42 and 1 at 3.43 Å)", "Zn3": "4 Si (1 at 2.58, 2 at 2.60 and 1 at 2.61 Å), 4 Zn (2 at 3.12 and 2 at 3.22 Å) and 4 Ba (1 at 3.44, 2 at 3.45 and 1 at 3.58 Å)", "Si1 and Si2": "1 Si at 2.46 to 2.51 Å, 4 Zn at 2.54 to 2.66 Å and 4 Ba at 3.36 to 3.48 Å [1 more Ba at 3.93 to 3.97 Å]", "Si3": "2 Si at 2.37 and 2.39 Å (121° apart), 2 Zn at 2.75 Å and 5 Ba (1 at 3.22, 2 at 3.35 and 2 at 3.41 Å)", "Si4": "2 Si at 2.39 and 2.46 Å, 3 Zn (1 at 2.58 and 2 at 2.73 Å) and 4 Ba (2 at 3.30 and 2 at 3.35 Å)"}, "lowest_mixture_of_other_formulas": [{"formula": "BaZn2Si2", "space_group": "I4/mmm", "share_of_atoms": 0.741, "formation_energy_eV_per_atom": -0.352, "structure_is_from": "the Materials Project"}, {"formula": "Ba2ZnSi3", "space_group": "Fmmm", "share_of_atoms": 0.222, "formation_energy_eV_per_atom": -0.501, "structure_is_from": "Alexandria"}, {"formula": "Si", "share_of_atoms": 0.037}], "energy_above_that_mixture_meV_per_atom": 36}, "structure": {"cell": {"a": 11.4, "b": 4.461, "c": 15.294, "beta": 95.44}, "sites": [["Ba", "4i", 0.0643, 0, 0.3673], ["Ba", "4i", 0.1644, 0, 0.0932], ["Zn", "4i", 0.103, 0, 0.8439], ["Zn", "4i", 0.2162, 0, 0.5695], ["Zn", "4i", 0.3431, 0, 0.2987], ["Si", "4i", 0.2659, 0, 0.7412], ["Si", "4i", 0.3943, 0, 0.4687], ["Si", "4i", 0.4387, 0, 0.0585], ["Si", "4i", 0.477, 0, 0.7921]], "relaxed_in": "r²SCAN", "before_relaxation": {"source": "a guess, made by putting other elements into another crystal's structure, and relaxing or resizing it with learned potentials", "space_group": "C2/m", "cell": {"a": 11.444, "b": 4.454, "c": 15.206, "beta": 95.12}, "sites": [["Ba", "4i", 0.063, 0, 0.3673], ["Ba", "4i", 0.1635, 0, 0.0926], ["Zn", "4i", 0.1025, 0, 0.8447], ["Zn", "4i", 0.2171, 0, 0.5692], ["Zn", "4i", 0.3425, 0, 0.2993], ["Si", "4i", 0.266, 0, 0.7411], ["Si", "4i", 0.3932, 0, 0.4686], ["Si", "4i", 0.4376, 0, 0.0588], ["Si", "4i", 0.4773, 0, 0.792]]}}, "notes_on_the_results": {"notes": ["The relaxed crystal is itself among the listed phases, one built by analogy with a form of Ba₂Mg₃Si₄.", "No lower state came from starting with parallel spins.", "It has no gap, as the valence and conduction bands overlap, by at least 0.63 eV."]}, "run_times": {"relaxation_and_ground_state": ["The learned potential PET-MAD, first guess at the structure, which DFT may not use (18 atoms): 12 s on 4 vCPUs (AMD EPYC).", "r²SCAN single point (18 atoms, 24 k-points, spin-polarised): 26 s on 4 vCPUs (AMD EPYC).", "r²SCAN single point, 4 runs (18 atoms): from 9 s (96 k-points, light settings) to 18 s (288 k-points) on 16 vCPUs (AMD EPYC), summing to 56 s.", "r²SCAN relaxation (18 atoms, 120 k-points, 5 steps): 21 s on 16 vCPUs (AMD EPYC).", "r²SCAN single point with band energies, 3 runs (18 atoms, 120 k-points): from 18 s (bands at 61 k-points) to 28 s (bands at 201 k-points) on 16 vCPUs (AMD EPYC), summing to 64 s.", "Together these used 40 vCPU-minutes."]}}